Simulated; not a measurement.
{"fragment": "CHCCHC", "formula": "C4H2", "face": "Co(0001)", "about": "Part of a network of reactions for the thermal atomic layer deposition of Co on itself. The slab was cut from the crystal at rev-vdW-DF2's lattice (a = 2.478, c = 4.003 Å), and is 6.0 Å thick, with its lowest 50% of atoms held. It's a magnet in rev-vdW-DF2, with up to 1.7 μB on an atom, and the learned potentials that proposed its structures take no spin. In rev-vdW-DF2's tests of this slab with Cl, CO and an adatom, a finer k-mesh than the energies' moved an energy of adsorption by up to 0.02 eV (1.2%), a wider cell (where the site was the same) by 0.01 eV (0.7%), and more held layers by 0.02 eV (0.9%), where the percentages are of those energies' mean size. r²SCAN+rVV10 makes the clean slab a stronger magnet than rev-vdW-DF2 does (1.80 μB an atom against 1.67), and can stand apart on it: counted from CH₄ and H₂, it puts a C atom 0.67 eV higher, against at most 0.13 on the pure metals without spin.", "method": "Plane-wave PAW DFT. rev-vdW-DF2 made the structures and vibrations, from starts that learned potentials proposed, and r²SCAN+rVV10, optB88-vdW and RPBE are single points on those structures. optB88-vdW is close kin to rev-vdW-DF2, so their agreement shows little, and RPBE has no dispersion, so it binds large fragments too weakly. A star marks what is adsorbed. Each fragment is alone in its cell on a clean face, where a film that grows is crowded and rough. Energies are electronic, with no zero-point energy unless they say so. The slab is Co64, with its lowest 32 atoms held, in a cell of 0.85 nm² by 22.5 Å, with a dipole correction. Its k-mesh is 2×2 shifted for structures and 3×3 shifted for energies, which are extrapolated from a Gaussian smearing of 0.2 eV. Each energy had a search for lower electronic states. rev-vdW-DF2's also tested for a magnet, and the other methods have spin only where it found one. Free molecules and solids were relaxed in rev-vdW-DF2 too, in cells and meshes of their own, and each method has one cutoff for them and the slab. Atoms count as bonded within 1.22 times the sum of their covalent radii plus 0.1 Å, and hollows of different stacking aren't told apart. Wavenumbers are with the slab held still, so by the reduced mass the stretch of a bond to one of its atoms is too low, by up to about half where that atom is much the lighter.", "search": "The learned potential PET-MAD relaxed 112 starts, which were made by docking it at random sites. It then tried 64 changes to the lowest. Another learned potential relaxed 144 more starts. DFT relaxed 2 of the proposed structures.", "known_errors": ["Against 9 binding energies of H, O and small molecules on Ru, Rh and Ir, derived from measurements, the mean absolute error was 0.33 eV (29% of the mean size) in rev-vdW-DF2, 0.49 (43%) in r²SCAN+rVV10, 0.33 (29%) in optB88-vdW and 0.29 (25%) in RPBE. In rev-vdW-DF2, all of them were too strong. RPBE's error is mostly that of NH₃ and two alkanes, which it binds too weakly or not at all. In rev-vdW-DF2, 7 differences between them of over 0.2 eV (0.61 on average) were 25% off, and 100% had the right sign. So rev-vdW-DF2 missed our pass mark (0.2 eV and 25%, with differences under 50% off and 85% right in sign). Trends between faces are barely tested. No measured case had a halogen, a precursor or a large ligand, or was on Mo or a compound.", "A random 75 early fragments were searched again, about three times as hard and from another seed. In rev-vdW-DF2 that found a state over 0.1 eV lower (3% of a mean formation energy) in 6 of them, by at most 0.8 eV. The larger ones among them had had about 50 to 65 starts on PET-MAD, where later ones have 112."], "first_starts_that_became_something_else_on_PET-MAD": {"CCHCHC*": 4, "CCHC* + CH*": 1}, "formation_energy_eV": {"reaction": "4 CH4(g) → CHCCHC* + 7 H2(g)", "rev-vdW-DF2": 4.6, "r²SCAN+rVV10": 5.53, "optB88-vdW": 4.78, "RPBE": 6.24, "range": "1.64 eV, 31% of their mean size (0.93 eV without RPBE)", "signs": "agree"}, "in_rev-vdW-DF2": {"bonded": "C to 3 Co (×3); C to 1 Co", "bonds_to_the_slab_Å": {"C1–Co(s)": [1.85, 1.89, 1.93], "C2–Co(s)": [2.05], "C4–Co(s)": [1.95, 2.01, 2.19], "C5–Co(s)": [2.04, 2.04, 2.07]}, "own_bonds_Å": {"C1–C2": 1.43, "C2–H3": 1.1, "C2–C4": 1.44, "C4–C5": 1.39, "C5–H6": 1.1}, "bader_charge_e": -1.14, "bader_charges_e": {"C1": -0.5, "C2": -0.04, "H3": 0.07, "C4": -0.37, "C5": -0.38, "H6": 0.09}, "work_function_eV": {"clean": 5.21, "with_it": 4.69}, "d_band_centre_of_the_bonded_atoms_when_clean_eV": -1.39, "moment_of_the_cell_μB": {"clean": 106.89, "with_it": 103.58}, "largest_move_of_a_slab_atom_Å": 0.11, "wavenumbers_cm-1": "220 256 274 341 403 416 488 503 584 724 781 879 962 1120 1236 1431 2995 3028", "poses_and_their_eV_above_it_on_the_structures_mesh": [["C to 3 Co (×3); C to 1 Co", 0.0], ["C to 3 Co (×3); C to 1 Co", 0.12]], "structure_Å": "C1 0.00 0.00 1.22; C2 0.27 1.16 2.01; H3 -0.36 1.52 2.83; C4 1.32 1.94 1.42; C5 2.40 2.81 1.49; H6 2.90 3.06 2.44; Co(s) -1.28 -0.73 0.10; Co(s) 1.25 -0.77 0.04; Co(s) -0.04 1.50 0.01; Co(s) 2.54 1.36 0.02; Co(s) 1.21 3.65 0.07; Co(s) 3.66 3.56 0.08"}, "run_times": ["a search for a fragment's poses with the learned potential PET-MAD (70 atoms): 312 s on 16 vCPUs (Intel Xeon).", "relaxations with a learned potential, and not DFT (70 atoms): 19 s on one shared H100.", "rev-vdW-DF2 relaxation of a slab, 3 runs (64 to 70 atoms): 82 to 296 s each on 16 vCPUs (AMD EPYC, Intel Xeon).", "rev-vdW-DF2 single point on a slab, with a search for lower electronic states, 3 runs (64 to 70 atoms): 138 to 294 s each on 16 vCPUs (Intel Xeon).", "r²SCAN+rVV10 single point on a slab, with a search for lower electronic states, 2 runs (64 to 70 atoms): 241 to 274 s each on 16 vCPUs (AMD EPYC).", "optB88-vdW single point on a slab, with a search for lower electronic states, 2 runs (64 to 70 atoms): 204 to 277 s each on 16 vCPUs (AMD EPYC, Intel Xeon).", "RPBE single point on a slab, with a search for lower electronic states, 2 runs (64 to 70 atoms): 116 to 124 s each on 16 vCPUs (AMD EPYC).", "rev-vdW-DF2 force constants of an adsorbate by finite differences in the DFT code (70 atoms): 2,473 s on 16 vCPUs (Intel Xeon)."]}